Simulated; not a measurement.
{"material": "amorphous Y₀.₈Ga₀.₂O₁.₅ on 4H-SiC", "family": "amorphous insulators on GaN and silicon carbide", "design": {"channel": "4H-SiC", "host": "Y", "guest": "Ga", "share": 0.2, "nitrogen": 0}, "what": "one cell of amorphous Y₀.₈Ga₀.₂O₁.₅", "formula": "Ga8Y32O60", "method": "Quenched from the melt with the learned potential PET-MAD, which also gave the vibrations, and relaxed with its cell in r²SCAN (our DFT code). The gap with vibrations is from one snapshot, so its difference from the gap at rest is noisy. A gap is at Γ. It passes over one filled level for every 20 anions, and up to as many empty ones that are spread over fewer than ten atoms. The optical permittivity is from r²SCAN in VASP.", "check_against_measurements": {"summary": "Barriers for holes were compared with 18 photoemission values from three groups, mostly of simple oxides on GaN. A change of insulator within one group's values was 0.63 eV off, against 1.03 eV for predicting no change, but among the metal oxides alone it was hardly better than predicting no change. Barriers for electrons failed the same check (1.6 eV off, no better than no change), and oxynitrides, the interface's own dipole and the other properties are unchecked.", "properties": {"barrier for holes": {"bar": "missed, with an error in a change of 0.63 eV, where 0.5 was allowed and predicting no change gives 1.03", "least_change_taken_as_resolved": "0.65 eV"}}, "failed": {"barrier for electrons": "an error in a change of 1.63 eV, against a bar of 0.50 and 1.60 for predicting no change"}}, "known_limit": "Against 12 measured cases on GaN and SiC, ten of this method's conduction edges were within about 0.8 eV, as often high as low. MgO's was about 3 eV too low, and that of an oxide of Al and Ti 1.5 eV too high. So a change in the barrier for electrons between insulators was no better than predicting none.", "caveats": ["By our own rule, a cell is partly crystallised if its cations' strongest Bragg peak is over half a perfect crystal's. Glassy ones have 0.15 to 0.4 of it, and some lie between.", "The hybrid's gaps of these glasses can miss those of real films by about 2 eV either way. Silica's is 9.9 eV against a measured 8.9 (Afanas'ev and Stesmans, 2000), and MgO's barriers on GaN are 2.3 eV for holes and 0.1 for electrons, against a measured 1.2 and 2.8 (Supardan and colleagues, 2019)."], "quench_ps": 13.8, "partly_crystallised": false, "density_g_cm3": 4.851, "optical_permittivity_zz": 3.637, "gap_ev": {"r2scan": 3.771, "hse06": 4.768, "dielectric_dependent_pbe0": 5.723, "dielectric_dependent_pbe0_with_vibrations": 5.367}, "cations": {"Ga": {"anions_around": 4.25, "median_bond_angstrom": 1.858}, "Y": {"anions_around": 6.094, "median_bond_angstrom": 2.284}}, "largest_force_left_ev_angstrom": 0.034, "structure_from_learned_potential": {"lattice_angstrom": [[11.446, 0.0, 0.0], [0.0, 11.446, 0.0], [0.0, 0.0, 11.446]], "sites_fractional": [["O", 0.5406, 0.6356, 0.5115], ["Y", 0.4063, 0.2576, 0.5893], ["O", 0.7312, 0.1952, 0.7602], ["O", 0.6706, 0.3173, 0.4327], ["Y", 0.2218, 0.8831, 0.0967], ["Y", 0.3413, 0.6826, 0.4929], ["O", 0.8848, 0.4876, 0.1676], ["Y", 0.2548, 0.6093, 0.184], ["O", 0.4901, 0.6778, 0.7717], ["O", 0.1404, 0.9829, 0.2452], ["Y", 0.9744, 0.9597, 0.9587], ["O", 0.2713, 0.555, 0.3654], ["Y", 0.4017, 0.5113, 0.7905], ["O", 0.7797, 0.0486, 0.4561], ["O", 0.2878, 0.7827, 0.2921], ["Ga", 0.4157, 0.8706, 0.2601], ["Y", 0.0934, 0.1769, 0.5442], ["Y", 0.6629, 0.3766, 0.8373], ["O", 0.8006, 0.5647, 0.4579], ["Y", 0.928, 0.2311, 0.8508], ["O", 0.843, 0.8403, 0.0326], ["O", 0.7312, 0.5373, 0.9338], ["Y", 0.1075, 0.6643, 0.922], ["Ga", 0.5614, 0.3528, 0.3131], ["O", 0.4561, 0.3803, 0.4378], ["O", 0.4279, 0.5474, 0.1476], ["O", 0.9, 0.3018, 0.4956], ["O", 0.0109, 0.9996, 0.4989], ["O", 0.0227, 0.6633, 0.3522], ["Y", 0.488, 0.0893, 0.1172], ["Y", 0.7941, 0.7254, 0.892], ["O", 0.3619, 0.183, 0.0132], ["Ga", 0.8686, 0.4724, 0.0071], ["O", 0.4188, 0.0292, 0.2967], ["O", 0.9426, 0.789, 0.5493], ["O", 0.4574, 0.942, 0.7679], ["O", 0.2086, 0.8267, 0.5512], ["O", 0.7889, 0.3124, 0.974], ["O", 0.2898, 0.117, 0.4971], ["Y", 0.3337, 0.9673, 0.6069], ["Y", 0.6644, 0.679, 0.3649], ["Y", 0.7417, 0.197, 0.5619], ["Ga", 0.1274, 0.3964, 0.9496], ["O", 0.9336, 0.6284, 0.9902], ["O", 0.5251, 0.3931, 0.6891], ["O", 0.3138, 0.3072, 0.2579], ["Y", 0.9249, 0.6889, 0.176], ["O", 0.6266, 0.0429, 0.9868], ["Y", 0.4478, 0.8038, 0.9112], ["Y", 0.2501, 0.1346, 0.3108], ["O", 0.1802, 0.0447, 0.6983], ["O", 0.6533, 0.038, 0.2231], ["O", 0.9779, 0.4246, 0.8986], ["O", 0.5507, 0.2746, 0.1732], ["O", 0.308, 0.5574, 0.6271], ["O", 0.9432, 0.045, 0.7957], ["O", 0.1078, 0.2387, 0.9338], ["Y", 0.6215, 0.4689, 0.5457], ["Ga", 0.9113, 0.4052, 0.6173], ["O", 0.2242, 0.3367, 0.5121], ["O", 0.007, 0.5336, 0.5979], ["O", 0.0802, 0.1914, 0.3574], ["Ga", 0.2992, 0.4022, 0.3862], ["O", 0.201, 0.4582, 0.0762], ["O", 0.6079, 0.7451, 0.9955], ["Y", 0.5938, 0.9891, 0.4083], ["O", 0.6411, 0.4906, 0.2814], ["Ga", 0.9437, 0.6375, 0.4908], ["Y", 0.0984, 0.844, 0.3842], ["O", 0.1645, 0.9821, 0.9561], ["Y", 0.6069, 0.5692, 0.0873], ["O", 0.9073, 0.0856, 0.0832], ["O", 0.105, 0.7338, 0.1151], ["O", 0.5531, 0.1127, 0.5755], ["Y", 0.1669, 0.438, 0.6646], ["O", 0.7043, 0.8312, 0.4842], ["O", 0.2854, 0.7302, 0.9711], ["Y", 0.3825, 0.3652, 0.0823], ["O", 0.5621, 0.8221, 0.2855], ["Y", 0.9489, 0.0808, 0.2823], ["O", 0.7074, 0.8572, 0.767], ["O", 0.4572, 0.8604, 0.5112], ["O", 0.8319, 0.2312, 0.259], ["O", 0.5056, 0.4354, 0.9422], ["O", 0.2996, 0.29, 0.7421], ["Y", 0.2437, 0.1376, 0.8644], ["Y", 0.7463, 0.1798, 0.1071], ["Y", 0.5806, 0.7856, 0.6376], ["Y", 0.6805, 0.8719, 0.1245], ["O", 0.7642, 0.4256, 0.6749], ["Ga", 0.8536, 0.9022, 0.4638], ["O", 0.4183, 0.9039, 0.0945], ["O", 0.2034, 0.5029, 0.8447], ["O", 0.9098, 0.8805, 0.3092], ["O", 0.0035, 0.7962, 0.8309], ["Y", 0.6351, 0.0299, 0.7989], ["Y", 0.8329, 0.3994, 0.3303], ["O", 0.0177, 0.3004, 0.6911], ["Y", 0.0413, 0.9105, 0.6782], ["O", 0.733, 0.6935, 0.1901]]}, "structure_after_r2scan": {"lattice_angstrom": [[11.484, -0.047, 0.061], [-0.047, 11.518, -0.028], [0.061, -0.028, 11.291]], "sites_fractional": [["O", 0.5383, 0.6359, 0.5119], ["Y", 0.4057, 0.2588, 0.5886], ["O", 0.7336, 0.1952, 0.7584], ["O", 0.667, 0.3191, 0.4323], ["Y", 0.2235, 0.8819, 0.0964], ["Y", 0.34, 0.6831, 0.4925], ["O", 0.8842, 0.4898, 0.167], ["Y", 0.255, 0.6095, 0.1815], ["O", 0.4939, 0.6735, 0.774], ["O", 0.1392, 0.9814, 0.2447], ["Y", 0.9755, 0.9588, 0.9607], ["O", 0.2702, 0.5555, 0.3652], ["Y", 0.4012, 0.51, 0.7916], ["O", 0.7815, 0.049, 0.4554], ["O", 0.287, 0.7828, 0.2901], ["Ga", 0.4164, 0.8702, 0.2617], ["Y", 0.0991, 0.1744, 0.5483], ["Y", 0.6626, 0.3751, 0.8376], ["O", 0.7992, 0.568, 0.4572], ["Y", 0.9271, 0.2296, 0.8522], ["O", 0.8448, 0.8381, 0.0315], ["O", 0.7317, 0.5365, 0.9328], ["Y", 0.1078, 0.6668, 0.9192], ["Ga", 0.5593, 0.355, 0.3125], ["O", 0.4547, 0.3844, 0.4387], ["O", 0.4272, 0.5466, 0.1477], ["O", 0.8953, 0.3075, 0.4932], ["O", 0.0105, 0.9987, 0.4996], ["O", 0.0233, 0.6643, 0.3515], ["Y", 0.489, 0.088, 0.1171], ["Y", 0.7961, 0.7244, 0.8888], ["O", 0.3597, 0.1803, 0.0176], ["Ga", 0.8682, 0.4732, 0.0049], ["O", 0.4181, 0.0277, 0.298], ["O", 0.9419, 0.789, 0.5494], ["O", 0.4639, 0.9332, 0.7617], ["O", 0.208, 0.829, 0.5515], ["O", 0.7891, 0.3128, 0.9748], ["O", 0.2902, 0.1181, 0.4951], ["Y", 0.3362, 0.9687, 0.6042], ["Y", 0.6638, 0.6807, 0.3653], ["Y", 0.7416, 0.1995, 0.5584], ["Ga", 0.1266, 0.3962, 0.9527], ["O", 0.9347, 0.6282, 0.9868], ["O", 0.5242, 0.3916, 0.6892], ["O", 0.3154, 0.3069, 0.2601], ["Y", 0.9244, 0.6895, 0.1756], ["O", 0.6265, 0.0441, 0.9836], ["Y", 0.4513, 0.802, 0.9123], ["Y", 0.2493, 0.1344, 0.3065], ["O", 0.1835, 0.0456, 0.6982], ["O", 0.653, 0.0386, 0.2234], ["O", 0.9794, 0.423, 0.8978], ["O", 0.5507, 0.2738, 0.1725], ["O", 0.3054, 0.5595, 0.629], ["O", 0.9463, 0.0449, 0.797], ["O", 0.1061, 0.239, 0.9369], ["Y", 0.6206, 0.4715, 0.5464], ["Ga", 0.9103, 0.4061, 0.619], ["O", 0.2243, 0.3371, 0.5145], ["O", 0.0059, 0.5347, 0.5998], ["O", 0.0818, 0.189, 0.36], ["Ga", 0.2985, 0.4045, 0.3873], ["O", 0.2029, 0.4534, 0.0804], ["O", 0.6101, 0.7451, 0.9956], ["Y", 0.5944, 0.9886, 0.4086], ["O", 0.64, 0.4919, 0.2803], ["Ga", 0.943, 0.6376, 0.4917], ["Y", 0.0968, 0.8445, 0.3836], ["O", 0.1652, 0.9798, 0.955], ["Y", 0.6063, 0.5699, 0.0868], ["O", 0.9045, 0.084, 0.0837], ["O", 0.1046, 0.735, 0.112], ["O", 0.5518, 0.1115, 0.5756], ["Y", 0.1645, 0.4393, 0.6662], ["O", 0.7032, 0.8333, 0.4852], ["O", 0.2882, 0.7273, 0.9722], ["Y", 0.3829, 0.3636, 0.0832], ["O", 0.5622, 0.8215, 0.284], ["Y", 0.9469, 0.0817, 0.2863], ["O", 0.7081, 0.8561, 0.7664], ["O", 0.4557, 0.8589, 0.5072], ["O", 0.8335, 0.2326, 0.2599], ["O", 0.5061, 0.4342, 0.9428], ["O", 0.298, 0.2901, 0.7439], ["Y", 0.2412, 0.1382, 0.8675], ["Y", 0.7462, 0.1797, 0.109], ["Y", 0.5773, 0.7869, 0.6395], ["Y", 0.6835, 0.8718, 0.1244], ["O", 0.763, 0.4295, 0.6764], ["Ga", 0.8532, 0.9022, 0.4658], ["O", 0.4194, 0.9038, 0.0933], ["O", 0.2039, 0.5028, 0.8474], ["O", 0.9074, 0.8798, 0.3081], ["O", 0.0035, 0.7963, 0.8295], ["Y", 0.6385, 0.0285, 0.7945], ["Y", 0.8303, 0.4017, 0.3295], ["O", 0.0154, 0.2995, 0.6893], ["Y", 0.0444, 0.9104, 0.6778], ["O", 0.7335, 0.6939, 0.189]]}, "run_times": ["r²SCAN and HSE06 on the channel's crystal in our DFT code (8 atoms): 8 s on 16 vCPUs (Intel Xeon).", "melt, quench and vibrations of the glass with PET-MAD, 6 runs (100 atoms): 1,269 to 1,953 s each on 4 vCPUs (AMD EPYC).", "r²SCAN relaxation of the glass in our DFT code, 6 runs (100 atoms): 99 to 642 s each on 16 vCPUs (AMD EPYC, Intel Xeon).", "levels of the glass in our DFT code, once with HSE06 and twice with dielectric-dependent PBE0, 6 runs (100 atoms): 203 to 307 s each on 16 vCPUs (AMD EPYC).", "melt and quench of the insulator on the channel with PET-MAD, 10 runs (280 atoms): 1,130 to 2,402 s each on 16 vCPUs (AMD EPYC).", "r²SCAN relaxation of the stack in our DFT code, 10 runs (376 atoms): 203 to 528 s each on 16 vCPUs (AMD EPYC, Intel Xeon)."]}